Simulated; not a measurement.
{"formula": "PaFe3B", "space_group": "Pm-3m", "property": "magnetic ground state among collinear orders", "method": {"name": "r²SCAN", "program": "dft", "known_error": "On compounds of Ce, Yb and the actinides in our tests, it told rightly whether a magnet has a net moment or is an antiferromagnet in 29 of 41, and gave moments to 30 of 43 that have no magnetic order. Its competing phases and elements may have used any of our builds. Put on one zero, their energies agreed within 0.13 meV per atom in nine of ten, but about one magnetic run in fifty ended in another state."}, "notes": ["The moments are spins alone, and a site's is that within a sphere whose radius is about 0.4 of its atom's shortest bond.", "The values with spin–orbit coupling rest on a further run, with no atom moved and the spins started along c. All the others leave it out.", "Moments that are too large can reverse the polarisation's sign, as they do in iron.", "Few compounds of Pa have been made, so a missing competing phase is likelier than usual.", "r²SCAN puts the magnetic metals Cr, Fe and Co too low in energy beside many of their compounds, so one that has been made can seem unstable, most of all where that element is among its competing phases.", "A partly filled 5f shell has several states in r²SCAN, and a calculation can end in one that is up to 0.1 eV per atom above the lowest, with another gap and another ranking of the magnetic orders. In our tests, r²SCAN's volumes for metals with moments on uranium, plutonium or americium ran from 6% too small to 15% too large.", "In our tests r²SCAN made most magnetic metals' net moments too large, a few by over half. A weak moment can be several times too large, and even a large one may not be real.", "DFT can miss strong correlation in the 5f bands of protactinium, so the real states at the Fermi level may be quite different."], "caution": "Some of these results are doubtful; see the notes after them.", "structure": {"cell": {"a": 3.95}, "sites": [["Pa", "1a", 0, 0, 0], ["Fe", "3c", 0, 0.5, 0.5], ["B", "1b", 0.5, 0.5, 0.5]], "relaxed_in": "r²SCAN", "starting_structure": "a calculated one from the Open Quantum Materials Database"}, "values": {"magnetic_order": "ferrimagnetic", "kind_of_order_is_decided_in_this_method": true, "net_moment_μB_per_formula_unit": 1.92, "magnetisation_T": 0.36, "site_moments_μB": {"Pa": -0.64, "Fe": 1.05, "B": -0.1}, "spin_polarisation_at_fermi_level_percent": -64, "with_spin_orbit": {"sizes_of_spin_moments_μB": {"Pa": 0.61, "Fe": 1.07}, "net_spin_moment_μB_per_formula_unit": 2.0}, "without_it_on_the_same_k_points": {"sizes_of_spin_moments_μB": {"Pa": 0.65, "Fe": 1.06}, "net_spin_moment_μB_per_formula_unit": 1.93}, "list_of_orders": [{"order": "the ground state's order (spins opposed in all of the Fe–Pa pairs at 2.79 Å and none of the Fe–Fe pairs at 2.79 Å)", "energy_meV_per_magnetic_atom": 0}, {"order": "spins opposed in 1/3 of the Fe–Fe pairs at 2.79 Å (0.1 μB on Pa)", "energy_meV_per_magnetic_atom": 34}, {"order": "spins opposed in 2/3 of the Fe–Pa pairs at 2.79 Å and 2/3 of the Fe–Fe pairs at 2.79 Å (0.3 μB on Pa and 0.5 to 1.4 μB on Fe)", "energy_meV_per_magnetic_atom": 47}]}, "ground_state": {"method": "r²SCAN", "program": "dft", "energy_above_hull_meV_per_atom": 127}, "notes_on_the_results": {"notes": ["By their coarse meshes of k-points, the list's energies can be several meV off.", "The polarisation is averaged over about 0.1 eV, and is negative since it favours the minority spin.", "The moments on protactinium are the spins alone, without the orbital moment, which opposes the spin and is usually as large or larger. The real moments on protactinium, and their order, may be quite different, and in many such metals they vanish.", "Spins are opposed in all of the Fe–Pa pairs at 2.79 Å and in none of the Fe–Fe pairs at 3.95 Å.", "This is the lowest state found from 15 collinear starts. The list's distances and energies, per Pa or Fe atom, are from rougher runs with fewer k-points, on the structure relaxed from parallel spins. Some spins of a parallel start turned over by themselves, so there is no relaxed parallel state to compare with. The list leaves out further states, from +70 up."]}}